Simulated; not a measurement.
{"formula": "CdS", "space_group": "P6_3mc", "property": "an insulator's quasiparticle gap, as photoemission measures it", "method": {"name": "G₀W₀, starting from the crystal as relaxed in r²SCAN+rVV10", "program": "dft", "settings": {"start": "PBE"}, "as_run": ["G₀W₀ from PBE, by the DFT code, on the structure that r²SCAN+rVV10 relaxed in the DFT code, with the screening's full dependence on frequency and without spin–orbit coupling or phonons."], "by_quantity": ["band gap, least direct gap: G₀W₀ from PBE"], "in_general": "One step of many-body perturbation theory corrects a starting functional's band edges for screened exchange and correlation. Excitons, phonons and spin–orbit coupling, which usually lower absorption edges, are left out. Started from r²SCAN it averaged 0.1 eV above 24 simple solids' measured gaps, and started from HSE06 0.3, scattering by 0.2. From r²SCAN, shallow filled d levels left gaps too narrow, by 1.4 eV in CuCl and 0.5 in ZnO, probably partly because our basis is incomplete. The DFT code calculates the quasiparticle levels. Our own scripts extrapolate them in plane waves and k-points, interpolate the corrections onto the crystal's denser bands, and for heavy atoms may estimate spin–orbit coupling from its effect in r²SCAN.", "caveats": ["One step of GW depends on its start. From PBE it usually leaves gaps too narrow, most with shallow filled d levels, or where it more than doubles PBE's gap."]}, "notes": ["G₀W₀ from PBE, by the DFT code, on the structure that r²SCAN+rVV10 relaxed in the DFT code, with the screening's full dependence on frequency and without spin–orbit coupling or phonons."], "structure": {"cell": {"a": 4.146, "c": 6.731}, "sites": [["Cd", "2b", "1/3", "2/3", 0], ["S", "2b", "1/3", "2/3", 0.3773]], "relaxed_in": "r²SCAN+rVV10", "starting_structure": "a measured one from the Crystallography Open Database"}, "values": {"band_gap_by_G₀W₀_from_PBE_in_eV": 2.22, "least_direct_gap_by_G₀W₀_from_PBE_in_eV": 2.22, "excess_of_the_least_direct_gap_over_the_band_gap_by_G₀W₀_from_PBE_in_eV": 0}, "notes_on_the_results": {"notes": ["Band gap by G₀W₀: 2.22 eV, direct, at Γ.", "In PBE, G₀W₀'s two edge states lie 1.21 eV apart. With bare exact exchange in place of PBE's exchange and correlation they would lie 7.7 eV apart, so screening takes back 5.5 eV. The quasiparticles' weights Z are 0.75 at the top and 0.79 at the bottom.", "Convergence: 144 k-points, with the screening and the empty bands cut off at 100 eV, give an unconverged 1.99 eV. Extrapolating the mesh, from 64 and 144 points, changes that by +0.05 eV. Extrapolating the basis, by runs with harder PAW files and cutoffs of up to 400 eV on a coarser mesh, and by a remainder that is fitted to higher cutoffs in small cells, changes it by +0.18 eV. The numerical error is about ±0.07 eV, mostly from the basis.", "Spin–orbit coupling changes r²SCAN's gap by under 0.02 eV."], "on_the_method": {"caveats": ["The numerical error is about ±0.07 eV, mostly from the basis."], "uncertainty_of_the_calculation": {"band gap": "0.07 eV"}}}, "run_times": {"this_calculation": ["G₀W₀@PBE quasiparticle energies with their ground state, 6 runs (4 atoms): from 4 s (2×2×2 k-mesh, 253 bands, 100 eV screening cutoff) to 7.7 min (2×2×2 k-mesh, 1,846 bands, 400 eV screening cutoff) on 4 vCPUs (AMD EPYC), summing to 13 min.", "r²SCAN+rVV10 single point with band energies (4 atoms, 144 k-points, bands at 23 k-points): 4 s on 4 vCPUs (Intel Xeon).", "r²SCAN single point, 2 runs (4 atoms): 2 s (144 k-points) and 5 s (486 k-points) on 4 vCPUs (Intel Xeon).", "r²SCAN single point with band energies, 2 runs (4 atoms, 144 k-points): 3 s (bands at 3 k-points) and 7 s (bands at 64 k-points) on 4 vCPUs (Intel Xeon).", "r²SCAN+SOC single point with band energies (4 atoms, 144 k-points, with a search for the band edges over many further k-points): 9 s on 16 vCPUs (Intel Xeon).", "Together these used 57 vCPU-minutes."]}}